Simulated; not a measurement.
{"formula": "Au2SiTe3", "space_group": "Cc", "property": "electric field gradients and quadrupole couplings", "method": {"name": "r²SCAN+rVV10", "program": "dft", "known_error": "These runs use's own PAW data, which differ from the ground state's."}, "notes": ["The gradients are for atoms at rest. Vzz is the tensor's principal value of largest size. A coupling is the size of eQVzz/h, for the isotope's tabulated quadrupole moment Q (Stone, IAEA, INDC(NDS)-0833, 2021). A site's number counts its element's sites in the structure's order.", "Spin–orbit coupling is left out, which can move the gradients at and beside Au and Te. In our tests it moved some heavy elements' by next to nothing, and Bi's in Bi₂Se₃ by over half.", "The remaining notes are on the crystal's structure and ground state.", "Without spin–orbit coupling, a narrow gap in r²SCAN+rVV10 of a compound of Sb, Te, Hg or Tl can be too wide as well as too narrow."], "caution": "Some of these results are doubtful; see the notes after them.", "structure": {"cell": {"a": 7.073, "b": 13.475, "c": 7.013, "beta": 91.75}, "sites": [["Au", "4a", 0, 0.1514, 0], ["Au", "4a", 0.1806, 0.2685, 0.7203], ["Si", "4a", 0.1431, 0.4278, 0.1469], ["Te", "4a", 0.4959, 0.438, 0.1656], ["Te", "4a", 0.4744, 0.0716, 0.317], ["Te", "4a", 0.5451, 0.2326, 0.8042]], "relaxed_in": "r²SCAN+rVV10", "starting_structure": "a guess, made by putting other elements into another crystal's structure, and relaxing or resizing it with learned potentials"}, "values": {"sites": {"Au1": {"Vzz_1e21_V_per_m2": -27.3, "asymmetry": 0.46, "Vzz_axis": "towards a neighbouring Te", "isotope": "197Au", "quadrupole_coupling_size_MHz": 361, "highest_NQR_line_MHz": 187}, "Au2": {"Vzz_1e21_V_per_m2": -18.6, "asymmetry": 0.68, "Vzz_axis": "at 25° to its shortest bond (to Te)", "isotope": "197Au", "quadrupole_coupling_size_MHz": 246, "highest_NQR_line_MHz": 132}, "Si": {"Vzz_1e21_V_per_m2": -1.73, "asymmetry": 0.83}, "Te1": {"Vzz_1e21_V_per_m2": -43.0, "asymmetry": 0.74}, "Te2": {"Vzz_1e21_V_per_m2": -32.3, "asymmetry": 0.59}, "Te3": {"Vzz_1e21_V_per_m2": -34.1, "asymmetry": 0.9}}}, "ground_state": {"method": "r²SCAN+rVV10", "program": "dft", "energy_above_hull_meV_per_atom": 72, "magnetic_order": "none"}, "notes_on_the_results": {"notes": ["By Löwdin's projections in the DFT code, Au1's d orbitals hold 9.76 electrons, and dxy + dx²−y² − (dxz + dyz)/2 − dz² is +0.13, with z along the axis of Vzz; Au2's d orbitals hold 9.80 electrons, and dxy + dx²−y² − (dxz + dyz)/2 − dz² is +0.04, with z along the axis of Vzz. These counts move charge from anions to cations, so they compare only between sites with like neighbours, and to about 0.03 electron. A positive imbalance makes Vzz more positive, but uneven p orbitals, which aren't counted, often outweigh it.", "The gradient at Au1 and Au2 is less sure than the known error says. Those of linear gold(I) were 11 to 38% too small, and those of square-planar gold(III) up to 1.9 mm/s off, most of all where the measured one is near zero.", "Where the asymmetry is near 1, Vzz's sign and axis say little.", "The remaining notes are on the crystal's structure and ground state.", "The crystal's relaxation moved far from the starting structure.", "We don't give the band gap with spin–orbit coupling, which is in doubt."]}, "run_times": {"this_property": ["r²SCAN+rVV10 single point with electric field gradients (12 atoms, 128 k-points): 91 s on 4 vCPUs (Intel Xeon).", "r²SCAN+rVV10 single point (12 atoms, 128 k-points): 18 s on 16 vCPUs (AMD EPYC).", "Together these used 11 vCPU-minutes."]}}